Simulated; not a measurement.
{"formula": "Pb(OH)I", "space_group": "Pnma", "property": "point defect", "of": {"defect": "Cl on O's site"}, "method": {"name": "DD-RSH-CAM supercell at one k-point, with the atoms held where r²SCAN left them after a search in PBEsol, and corrected for its size", "program": "VASP 6.6.1, with our DFT code for the band gap and the permittivities, and pydefect 0.10.1 for the correction", "known_error": "Seventeen donors' levels were 0.19 eV from measured ones on average, but the six deeper than 0.1 eV were 0.4 off and the worst 1.7."}, "notes": ["Charges from +3 to −1 were calculated, in a supercell of 64 atoms whose images lie 11.6 Å apart. There, at one mean-value k-point, away from Γ, VASP relaxed 17 defect structures with PBEsol, and then, with r²SCAN, the best at each charge that the defect held. A relaxation stops, often at its first step in the second functional, once it is predicted to gain under 4 meV more in the first or 8 meV in the second, and that gain is counted. One that runs out of steps may have up to 50 meV left. The size correction (after Kumagai and Oba) uses a static permittivity of 16 to 40 by axis.", "Only the nearest neighbours are listed, so longer bonds may be left out.", "In our tests on nine oxides of Zn, Cd or main-group metals, DD-RSH-CAM's gap was always wider than the measured one, by 0.7 eV on average. So this gap may be too wide, and levels may lie nearer one edge or both than is given.", "The remaining notes are on the crystal's structure and ground state.", "The gap in r²SCAN is typically 20 to 30% too narrow, by our tests.", "With spin–orbit coupling a gap in r²SCAN is usually too narrow, so it needn't be nearer the real one than the gap without."], "caution": "Some of these results are doubtful; see the notes after them.", "values": {"host_band_gap_eV": 4.23, "stable_charges": [1, -1], "transition_levels": [{"charges": "+1/-1", "above_valence_band_eV": 2.45, "below_conduction_band_eV": 1.78}]}, "structure": {"cell": {"a": 7.913, "b": 4.233, "c": 10.558}, "sites": [["Pb", "4c", 0.1803, 0.25, 0.0794], ["O", "4c", 0.3858, 0.25, 0.4656], ["H", "4c", 0.3145, 0.25, 0.3911], ["I", "4c", 0.4483, 0.25, 0.819]], "relaxed_in": "r²SCAN", "starting_structure": "a calculated one from the Materials Project"}, "ground_state": {"method": "r²SCAN", "program": "our DFT code", "energy_above_hull_meV_per_atom": 0, "magnetic_order": "none"}, "notes_on_the_results": {"notes": ["VASP then ran DD-RSH-CAM on three of the defect's structures and on the perfect cell, with the atoms held. Those are the states that were stable in r²SCAN or might become so, and the hybrid hasn't tested any other charge. The valence-band top is the perfect cell's highest level, moved by r²SCAN's step from its k-point to the true top, and the gap of 4.2 eV is DD-RSH-CAM's by our DFT code. These values leave out spin–orbit coupling, which narrows the ground state's gap by 0.61 eV. DD-RSH-CAM's share of exact exchange falls from 100% at short range to 19% at long range, which is the inverse of the crystal's electronic permittivity, and is half way between at 0.4 Å.", "As the Fermi level rises through the gap, the defect's charge goes from +1 to −1. (+1/−1) lies 2.45 eV above the valence-band top and 1.78 eV below the conduction-band bottom. It takes more than one electron at once (negative U), and there the charge 0 lies 0.65 eV higher.", "Counting from the valence-band top, the study from r²SCAN's energies, in HSE06's gap of 3.7 eV, has (+1/−1) at 2.12 eV. That puts (+1/−1) 1.56 eV below HSE06's conduction-band bottom.", "At a charge of +1, it has 1 H at 1.49 Å, where O had 1 H at 0.97 Å, and lies 0.5 Å off the site, and one H atom has moved 1.3 Å away from the defect's site. At a charge of −1, it has 3 Pb at 2.80 to 2.88 Å and 2 O at 3.19 Å, where O had 1 H at 0.97 Å, 3 Pb at 2.38 to 2.49 Å and 2 O at 2.88 Å (of which 1 H is now 4.10 Å away), and lies 0.5 Å off the site, and one H atom has moved 3.7 Å away from the defect's site.", "At a charge of −1, DD-RSH-CAM leaves a force of 0.9 eV/Å, net of any in the perfect cell, on an atom, so that state might gain up to some tenths of an eV by relaxing."]}, "run_times": {"this_property": ["Our DFT code, r²SCAN DFPT permittivity and Born charges with their ground state (16 atoms, 36 k-points, further k-points of its own for the field's response): 23 s on 16 vCPUs (AMD EPYC).", "Our DFT code, RPA@r²SCAN dielectric matrix at one q-point with its ground state (16 atoms, 2 k-points, 1,475 empty bands, 150 eV screening cutoff): 63 s on 16 vCPUs (Intel Xeon).", "Our DFT code, DD-RSH-CAM single point (16 atoms, 20 k-points): 78 s on 16 vCPUs (Intel Xeon).", "Our DFT code, DD-RSH-CAM's screened stand-in single point with band energies (16 atoms, 20 k-points, bands at 7 k-points): 3.1 min on 16 vCPUs (Intel Xeon).", "Our DFT code, r²SCAN single point, 2 runs (16 atoms): 11 s (36 k-points) and 21 s (120 k-points) on 4 vCPUs (AMD EPYC).", "Our DFT code, HSE06 single point with band energies (16 atoms, 20 k-points, bands at 7 k-points): 1.8 min on 16 vCPUs (AMD EPYC).", "Our DFT code, r²SCAN single point with band energies (16 atoms, 72 k-points, bands at 4 k-points): 24 s on 4 vCPUs (Intel Xeon).", "Our DFT code, r²SCAN DFPT Γ-point phonons, permittivity and Born charges with their ground state (16 atoms, 36 k-points, further k-points of its own for the field's response): 91 s on 16 vCPUs (Intel Xeon).", "Our DFT code, r²SCAN DFPT Γ-point phonons with their ground state (16 atoms, 120 k-points): 77 s on 16 vCPUs (Intel Xeon).", "pydefect, finite-size charge corrections, 19 runs: 2 to 3 s each on 4 vCPUs, summing to 44 s.", "Its runs, timed or not, include those on the perfect crystal, and the semilocal search for the defect's structures."]}}